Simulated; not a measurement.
{"formula": "Mg2IrPt", "space_group": "Fm-3m", "property": "relaxed structure and formation energy", "method": {"name": "r²SCAN", "program": "our DFT code", "known_error": "On alloys and other crystals with few anions or none in our tests, it missed measured formation enthalpies by 0.05 eV per atom and volumes by 1.5% on average. Its competing phases and elements may have used any of our builds. Put on one zero, their energies agreed within 0.13 meV per atom in nine of ten, but about one magnetic run in fifty ended in another state."}, "notes": ["A learned potential took the relaxation's first steps, and DFT finished it. No distortion of lower symmetry was looked for, except any that an order of spins or orbitals brings, so the crystal may be unstable against one.", "The values with spin–orbit coupling rest on a further run, with no atom moved. All the others leave it out. In our tests on six compounds, our DFT code and VASP differed by 0.01 eV per atom on average in the coupling's effect on the formation energy.", "The hull is built from a list of measured and predicted phases of these elements, in the same method. Most of those were relaxed by a learned potential and then loosely by DFT, which in a few left the potential's cell as it was.", "In our tests the cohesive energies of 22 transition metals missed by 0.4 eV per atom on average, and a compound carries its elements' errors in proportion.", "The states at the Fermi level are averaged over about 0.1 eV.", "The formation energy is relative to hcp Mg, fcc Ir and fcc Pt.", "Our list of phases has no other structure of this formula, so none was compared.", "The relaxed crystal is itself among the listed phases, one from the Materials Project."], "structure": {"cell": {"a": 6.207}, "sites": [["Mg", "8c", 0.25, 0.25, 0.25], ["Ir", "4a", 0, 0, 0], ["Pt", "4b", 0.5, 0.5, 0.5]], "relaxed_in": "r²SCAN", "before_relaxation": {"source": "a calculated one from the Alexandria database", "space_group": "Fm-3m", "cell": {"a": 6.267}, "sites": [["Mg", "8c", 0.25, 0.25, 0.25], ["Ir", "4a", 0, 0, 0], ["Pt", "4b", 0.5, 0.5, 0.5]]}}, "values": {"formation_energy_eV_per_atom": -0.623, "energy_above_hull_meV_per_atom": 33, "cohesive_energy_eV_per_atom": 4.68, "band_gap_eV": 0.0, "states_at_fermi_level_per_eV_per_atom": 0.3, "unenhanced_sommerfeld_coefficient_mJ_per_K2_per_mol_of_atoms": 0.71, "density_g_per_cm3": 12.11, "volume_Å3_per_atom": 14.95, "magnetic_order": "none", "formation_energy_with_spin_orbit_eV_per_atom": -0.591, "band_gap_with_spin_orbit_eV": 0.0, "states_at_fermi_level_with_spin_orbit_per_eV_per_atom": 0.3, "dimensions_of_bonding": 3, "is_polar": false, "nearest_neighbours_Å": {"Mg–Ir": 2.69, "Mg–Pt": 2.69}, "neighbours": {"Mg": "4 Ir at 2.69 Å, 4 Pt at 2.69 Å and 6 Mg at 3.10 Å", "Ir": "8 Mg at 2.69 Å and 6 Pt at 3.10 Å", "Pt": "8 Mg at 2.69 Å and 6 Ir at 3.10 Å"}, "lowest_mixture_of_other_formulas": [{"formula": "MgIr", "space_group": "Cmce", "share_of_atoms": 0.5, "formation_energy_eV_per_atom": -0.401, "structure_is_from": "the Materials Project"}, {"formula": "MgPt", "space_group": "P4/mmm", "share_of_atoms": 0.5, "formation_energy_eV_per_atom": -0.912, "structure_is_by_analogy": true}], "energy_above_that_mixture_meV_per_atom": 33}, "notes_on_the_results": {"notes": ["No lower state came from starting with parallel spins."]}, "run_times": {"relaxation_and_ground_state": ["The learned potential PET-MAD, first guess at the structure, which DFT may not use (4 atoms): 14 s on 4 vCPUs (AMD EPYC).", "Our DFT code, r²SCAN single point, 4 runs (4 atoms): from 5 s (8×8×8 k-mesh, light settings) to 6 s (8×8×8 k-mesh, spin-polarised, light settings) on 4 vCPUs (AMD EPYC), summing to 23 s.", "Our DFT code, r²SCAN relaxation, 2 runs (4 atoms): 6 s (9×9×9 k-mesh, 4 steps) and 11 s (15×15×15 k-mesh, 5 steps) on 4 vCPUs (AMD EPYC).", "Our DFT code, r²SCAN single point with band energies (4 atoms, 9×9×9 k-mesh, bands at 132 k-points): 7 s on 4 vCPUs (AMD EPYC).", "Our DFT code, r²SCAN single point with density of states (4 atoms, 13×13×13 k-mesh): 9 s on 4 vCPUs (AMD EPYC).", "Our DFT code, r²SCAN+SOC single point with density of states (4 atoms, 13×13×13 k-mesh): 8 s on 16 vCPUs (AMD EPYC).", "Together these used 6.8 vCPU-minutes."]}}